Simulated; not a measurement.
{"formula": "CsMgFe2Cl8", "space_group": "P-1", "property": "refractive index and optical absorption", "method": {"name": "r²SCAN+U+rVV10 by independent particles, moved to HSE06's gap, without excitons, local fields, phonons or spin–orbit coupling", "program": "dft", "known_error": "We have no test on magnets, and in our tests on 54 other crystals with direct gaps over 1.2 eV, it missed the refractive index measured below the gap by 3% on average."}, "notes": ["In a magnet one shift for all transitions is crude, and those within an ion's own shell, which colour many such crystals, are missing.", "The onsets share the error of HSE06's gap. In our tests on 44 magnetic insulators of 3d metals, HSE06 missed the measured gap, mostly an edge of absorption, by 0.7 eV on average, and was usually too wide.", "The remaining notes are on the crystal's structure and ground state.", "In our tests on five chlorides and bromides, the gap in r²SCAN with a U was up to 1.5 eV too narrow.", "r²SCAN+U+rVV10 can choose the wrong magnetic order, or give one to a crystal that really has none.", "With a U, an order of the d orbitals can distort a crystal far more than it really does."], "caution": "Some of these results are doubtful; see the notes after them.", "structure": {"cell": {"a": 6.329, "b": 9.29, "c": 11.795, "alpha": 96.4, "beta": 97.36, "gamma": 104.02}, "sites": [["Cs", "2i", 0.1244, 0.4365, 0.1807], ["Mg", "2i", 0.2456, 0.9959, 0.2364], ["Fe", "2i", 0.1364, 0.8057, 0.5516], ["Fe", "2i", 0.3702, 0.1986, 0.9428], ["Cl", "2i", 0.0717, 0.7938, 0.3595], ["Cl", "2i", 0.1021, 0.9806, 0.8626], ["Cl", "2i", 0.1967, 0.1986, 0.3985], ["Cl", "2i", 0.2335, 0.608, 0.5958], ["Cl", "2i", 0.2699, 0.7884, 0.099], ["Cl", "2i", 0.3012, 0.4074, 0.8829], ["Cl", "2i", 0.3947, 0.0126, 0.6323], ["Cl", "2i", 0.4528, 0.193, 0.143]], "relaxed_in": "r²SCAN+U+rVV10 (U = 2.5 eV on Fe)", "starting_structure": "a calculated one from the Alexandria database"}, "values": {"refractive_index_at_long_wavelengths": 1.78, "electronic_permittivity": 3.16, "refractive_index_at_589_nm": 1.83, "refractive_index_at_589_nm_by_polarisation": {"at 30° from a": 1.81, "at 28° from b": 1.84, "at 40° from c": 1.86}, "birefringence_at_long_wavelengths": 0.041, "birefringence_at_589_nm": 0.052, "abbe_number": null, "onset_of_direct_absorption_at_1_per_μm_eV": 1.59, "onset_above_band_gap_eV": 0.12, "onset_of_direct_absorption_at_10_per_μm_eV": 3.56, "direct_absorption_at_589_nm_per_μm": 0, "efficiency_of_an_ideal_solar_cell_0.5_μm_thick_by_direct_absorption_percent": 11.7}, "ground_state": {"method": "r²SCAN+U+rVV10", "program": "dft", "energy_above_hull_meV_per_atom": 79, "magnetic_order": "antiferromagnetic", "kind_of_order_is_decided_in_this_method": false}, "notes_on_the_results": {"notes": ["Every transition is moved up by 0.55 eV, which makes the least direct gap 1.47 eV, as in HSE06. That is also its band gap.", "The transition across r²SCAN+U+rVV10's least direct gap is forbidden or nearly so: its Kane energy 2|p|²/m is under 0.01 eV. No transition at that point up to 3.0 eV higher has a mean Kane energy of 1 eV.", "Some polarisation reaches 1 per μm at 1.47 eV, but from 1.72 to 2.38 eV none does, and only at 2.99 eV do they all. The first polarisation lies at 16° from c and the last nearly perpendicular to the bc plane, 79° apart. In between, the strongest absorption falls back to 0.00 per μm, at 1.92 eV.", "Up to 8 eV, the mean ε₂, smoothed by 0.1 eV, has peaks of 1.3 at 3.9 eV, 1.1 at 5.6 eV and 1.3 at 6.8 eV.", "The mean index rises by 0.0757 from 656 to 486 nm, for an Abbe number of 11.0, which doesn't count, since the crystal absorbs at or near those wavelengths.", "Sunlight (AM1.5G) offers 30.2 mA/cm² above the band gap of 1.47 eV, of which a film 500 nm thick on a mirror, with no reflection at its front, absorbs 11.1. With only the radiative loss of a perfect absorber with that gap, a film's efficiency would be 11.7%.", "A weaker band lies below the main absorption, and the onset at 1 per μm may be either's.", "The remaining notes are on the crystal's structure and ground state.", "The crystal's relaxation began in space group C2/m with 12 atoms in the primitive cell, and didn't keep that symmetry.", "The magnetic order is undecided, since the lowest states are too close to rank with confidence."]}, "run_times": {"this_property": ["HSE06 single point with band energies (48 atoms, 4 k-points, bands at 6 k-points, spin-polarised): 2.5 min on 32 vCPUs (Intel Xeon).", "r²SCAN+U+rVV10 single point with independent-particle optics (48 atoms, 72 k-points, 488 bands, k·p interpolation between the k-points, spin-polarised): 13 min on 16 vCPUs (Intel Xeon).", "r²SCAN+U+rVV10 single point with independent-particle optics (48 atoms, 72 k-points, 1 k-point for the optics, 113 empty bands, spin-polarised): 16 min on 32 vCPUs (Intel Xeon).", "Together these used 13 vCPU-hours."]}}